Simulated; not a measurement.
{"formula": "InI", "space_group": "Cmcm", "property": "the gap and the moments in a hybrid functional", "method": {"name": "a hybrid functional, starting from the crystal as relaxed in r²SCAN+rVV10", "program": "dft", "settings": {"hybrid": "r2SCAN0"}, "run_in": "r²SCAN0", "as_run": ["The DFT code calculated the crystal as relaxed in r²SCAN+rVV10, with no atom moved, in r²SCAN0, which has 25% exact exchange at every range, with the rest of exchange and correlation from r²SCAN."], "in_general": "Bands and any moments are made self-consistent in the hybrid from the ground state's magnetic order, with atoms held and without spin–orbit coupling. The less a crystal screens, the more exact exchange it needs. In our tests against 125 nonmagnetic solids' measured gaps, HSE06 was mostly nearer where PBE0 gave under 5 eV, which averaged 0.5 too wide. PBE0 was nearer above. Beyond 6.5 eV both fell short. The DFT code gives the levels and the moments, and our own scripts find the band edges among them.", "caveats": ["Spin–orbit coupling, which is left out, may narrow this gap. In our tests on 207 iodides, pooled over methods from PBE and r²SCAN to hybrids and G₀W₀, it took 0.2 eV off the gap in the median, and up to 0.5."]}, "notes": ["The DFT code calculated the crystal as relaxed in r²SCAN+rVV10, with no atom moved, in r²SCAN0, which has 25% exact exchange at every range, with the rest of exchange and correlation from r²SCAN."], "structure": {"cell": {"a": 4.831, "b": 12.653, "c": 4.711}, "sites": [["In", "4c", 0, 0.0995, 0.25], ["I", "4c", 0, 0.353, 0.25]], "relaxed_in": "r²SCAN+rVV10", "starting_structure": "a measured one from the Crystallography Open Database"}, "values": {"band_gap_by_r²SCAN0_in_eV": 2.19}, "notes_on_the_results": {"notes": ["Band gap (r²SCAN0): 2.19 eV, indirect, from a point near k = (0.56, 0, 0) to a point near k = (0, 1, 0.32). The least direct gap is 2.42 eV, at a point near k = (0, 1, 0.32). Spin–orbit coupling, which is left out, may narrow this gap. In our tests on 207 iodides, pooled over methods from PBE and r²SCAN to hybrids and G₀W₀, it took 0.2 eV off the gap in the median, and up to 0.5. r²SCAN+rVV10's own gap is 1.23 eV, and its least direct gap is 1.40 eV. Here k is in the reciprocal axes of the conventional cell."]}, "run_times": {"this_calculation": ["r²SCAN0 single point with band energies (4 atoms, 162 k-points, bands at 9 k-points): 57 s on 16 vCPUs (AMD EPYC)."]}}